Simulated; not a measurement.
{"material": "Hg₀.₄₃₇₅Cd₀.₅₆₂₅Se/In₀.₈₇₅Al₀.₁₂₅As₀.₆₈₇₅P₀.₃₁₂₅ on GaSb(110)", "family": "junctions between semiconductors of different families", "design": {"substrate": "GaSb", "face": "110", "first": "Hg0.4375Cd0.5625Se", "second": "In0.875Al0.125As0.6875P0.3125"}, "junction": "Hg₀.₄₃₇₅Cd₀.₅₆₂₅Se/In₀.₈₇₅Al₀.₁₂₅As₀.₆₈₇₅P₀.₃₁₂₅ on GaSb(110)", "substrate": "GaSb", "face": "110", "method": "VASP. Each layer is strained to the substrate's lattice and relaxed in r²SCAN+rVV10. Its band edges are HSE06's, plus the shift that spin–orbit coupling gives the valence edge in r²SCAN. A superlattice of the two, relaxed in r²SCAN, lines them up. An alloy's conduction edge is the centre of its lowest unfolded valley. Its valence edge comes from the centre of its cell's three top levels, split again by the standard three-band formula, with its parents' calculated splitting under this strain and the cell's own strength of spin–orbit coupling.", "check_against_measurements": {"summary": "Against 14 measured junctions between families, the barrier for holes missed by 0.38 eV on average and by up to 0.75. Ten have germanium or its tin alloy as one side, six of them from one laboratory, and all ten steps came out too large in size. Only two join a III–V to a II–VI, and both came out about 0.2 eV too small. The other two, with silicon and copper chloride, came out 0.6 eV too small, and silicon-rich layers were left out of these rules after that was seen. Ten were measured on (001), where the offset depends on the interface's make-up, and all were calculated on (110). Barriers for electrons missed by 0.34 on average, their changes were no better than predicting none, and the gaps weren't scored.", "properties": {"barrier for holes": {"bar": "missed, with values 0.38 eV off on average against a bar of 0.34, though its error in a change is 0.17 where predicting no change has 0.49", "least_change_taken_as_resolved": "0.65 eV"}}, "failed": {"barrier for electrons": "an error in a change of 0.34 eV, against a bar of 0.17 and 0.33 for predicting no change"}}, "limits": "The atoms are at rest and the interfaces abrupt. Each layer is taken as coherent and uniform, whether or not it could be grown so. This method's gaps are mostly too small, by up to about 0.3 eV in cubic III–V compounds, 0.5 in cubic II–VI ones and 0.9 in ZnO, so it can close a narrow gap that is really open. Real interfaces between families mix and dope each other, which is left out. Against the centre of the top levels in cells of 256 atoms, in r²SCAN without spin–orbit coupling, an alloy's valence edge was mostly within 0.04 eV, but up to 0.12 too low in alloys of very unlike anions, whose highest, partly localised level lay up to 0.18 above it. The small cell also mixes the valleys, so the conduction edge can lie 0.3 eV above the cell's lowest level, and is then uncertain by about 0.1.", "definition": "A barrier is the step in energy that a carrier meets in passing from the first layer into the second, as the mean of the superlattice's two interfaces. For electrons it is the second layer's conduction edge less the first's, and for holes the first layer's valence edge less the second's.", "barriers_eV": {"HSE06": {"electrons": 0.271, "holes": -0.402}, "HSE06 with spin–orbit coupling": {"electrons": 0.271, "holes": -0.345}}, "alignment_as_calculated": "of type II, with electrons in the first layer and holes in the second, whose edges lie 0.27 eV apart (within the method's error of touching), though its smaller barrier is near enough to zero for the method's error to change the type", "first_layer": {"material": "Hg0.4375Cd0.5625Se", "cell": "one special quasirandom structure of 32 atoms", "unstrained_a_by_Vegards_law_A": 6.136, "mean_strain_in_plane_percent": -0.44, "strain_along_growth_axis_percent": 0.43, "mean_tensile_stress_in_plane_GPa": -0.3, "mean_bond_lengths_A": {"Cd–Se": 2.644, "Hg–Se": 2.665}, "band_gap_eV": {"HSE06": 0.707, "HSE06 with spin–orbit coupling": 0.612}, "HSE06_valleys_above_conduction_edge_eV": {"Γ": [0.0], "L": [1.89, 1.89, 1.86, 1.86], "X": [3.08, 3.07, 3.06], "Δ": [3.14, 3.14, 3.11]}, "splitting_of_top_two_valence_bands_from_its_parents_under_this_strain_eV": 0.023, "small_cells_own_highest_level_above_the_valence_edge_eV": 0.002, "structure_before_relaxing": {"cell_A": [[8.639, 0.0, 0.0], [0.0, 12.218, 0.0], [0.0, 0.0, 8.701]], "symbols": ["Hg", "Se", "Hg", "Se", "Cd", "Se", "Cd", "Se", "Hg", "Se", "Hg", "Se", "Cd", "Se", "Hg", "Se", "Hg", "Se", "Cd", "Se", "Cd", "Se", "Cd", "Se", "Cd", "Se", "Hg", "Se", "Cd", "Se", "Cd", "Se"], "positions_A": [[0.0, 0.0, 1.088], [0.0, 1.527, 3.263], [2.16, 3.054, 3.263], [2.16, 4.582, 1.088], [0.0, 0.0, 5.438], [0.0, 1.527, 7.613], [2.16, 3.054, 7.613], [2.16, 4.582, 5.438], [0.0, 6.109, 1.088], [0.0, 7.636, 3.263], [2.16, 9.164, 3.263], [2.16, 10.691, 1.088], [0.0, 6.109, 5.438], [0.0, 7.636, 7.613], [2.16, 9.164, 7.613], [2.16, 10.691, 5.438], [4.32, 0.0, 1.088], [4.32, 1.527, 3.263], [6.48, 3.054, 3.263], [6.48, 4.582, 1.088], [4.32, 0.0, 5.438], [4.32, 1.527, 7.613], [6.48, 3.054, 7.613], [6.48, 4.582, 5.438], [4.32, 6.109, 1.088], [4.32, 7.636, 3.263], [6.48, 9.164, 3.263], [6.48, 10.691, 1.088], [4.32, 6.109, 5.438], [4.32, 7.636, 7.613], [6.48, 9.164, 7.613], [6.48, 10.691, 5.438]]}, "structure_after_relaxing": {"cell_A": [[8.639, 0.0, 0.0], [0.0, 12.218, 0.0], [0.0, 0.0, 8.715]], "symbols": ["Hg", "Se", "Hg", "Se", "Cd", "Se", "Cd", "Se", "Hg", "Se", "Hg", "Se", "Cd", "Se", "Hg", "Se", "Hg", "Se", "Cd", "Se", "Cd", "Se", "Cd", "Se", "Cd", "Se", "Hg", "Se", "Cd", "Se", "Cd", "Se"], "positions_A": [[-0.004, 0.018, 1.084], [-0.013, 1.528, 3.281], [2.163, 3.064, 3.279], [2.174, 4.572, 1.079], [-0.004, 0.008, 5.448], [-0.002, 1.54, 7.607], [2.159, 3.057, 7.626], [2.161, 4.592, 5.469], [-0.007, 6.101, 1.082], [0.001, 7.612, 3.278], [2.162, 9.166, 3.274], [2.16, 10.687, 1.088], [-0.004, 6.104, 5.45], [-0.015, 7.63, 7.611], [2.163, 9.164, 7.617], [2.16, 10.712, 5.445], [4.325, 0.016, 1.083], [4.337, 1.523, 3.282], [6.481, 3.071, 3.271], [6.458, 4.558, 1.086], [4.325, 0.006, 5.448], [4.32, 1.537, 7.606], [6.478, 3.063, 7.619], [6.479, 4.577, 5.446], [4.32, 6.115, 1.086], [4.318, 7.602, 3.271], [6.477, 9.165, 3.28], [6.481, 10.672, 1.082], [4.324, 6.11, 5.454], [4.337, 7.619, 7.626], [6.477, 9.169, 7.621], [6.48, 10.698, 5.464]]}}, "second_layer": {"material": "In0.875Al0.125As0.6875P0.3125", "cell": "one special quasirandom structure of 32 atoms", "unstrained_a_by_Vegards_law_A": 5.971, "mean_strain_in_plane_percent": 2.31, "strain_along_growth_axis_percent": -1.56, "mean_tensile_stress_in_plane_GPa": 2.9, "mean_bond_lengths_A": {"Al–As": 2.507, "Al–P": 2.442, "In–As": 2.651, "In–P": 2.591}, "band_gap_eV": {"HSE06": 0.576, "HSE06 with spin–orbit coupling": 0.539}, "HSE06_valleys_above_conduction_edge_eV": {"Γ": [0.0], "L": [0.88, 0.89, 1.17, 1.18], "X": [1.44, 1.46, 1.37], "Δ": [1.51, 1.51, 1.48]}, "splitting_of_top_two_valence_bands_from_its_parents_under_this_strain_eV": 0.201, "small_cells_own_highest_level_above_the_valence_edge_eV": 0.01, "structure_before_relaxing": {"cell_A": [[8.639, 0.0, 0.0], [0.0, 12.218, 0.0], [0.0, 0.0, 8.329]], "symbols": ["In", "As", "In", "As", "In", "P", "In", "As", "In", "As", "In", "As", "In", "As", "In", "As", "In", "P", "Al", "As", "In", "P", "In", "P", "In", "As", "In", "P", "Al", "As", "In", "As"], "positions_A": [[0.0, 0.0, 1.041], [0.0, 1.527, 3.123], [2.16, 3.054, 3.123], [2.16, 4.582, 1.041], [0.0, 0.0, 5.206], [0.0, 1.527, 7.288], [2.16, 3.054, 7.288], [2.16, 4.582, 5.206], [0.0, 6.109, 1.041], [0.0, 7.636, 3.123], [2.16, 9.164, 3.123], [2.16, 10.691, 1.041], [0.0, 6.109, 5.206], [0.0, 7.636, 7.288], [2.16, 9.164, 7.288], [2.16, 10.691, 5.206], [4.32, 0.0, 1.041], [4.32, 1.527, 3.123], [6.48, 3.054, 3.123], [6.48, 4.582, 1.041], [4.32, 0.0, 5.206], [4.32, 1.527, 7.288], [6.48, 3.054, 7.288], [6.48, 4.582, 5.206], [4.32, 6.109, 1.041], [4.32, 7.636, 3.123], [6.48, 9.164, 3.123], [6.48, 10.691, 1.041], [4.32, 6.109, 5.206], [4.32, 7.636, 7.288], [6.48, 9.164, 7.288], [6.48, 10.691, 5.206]]}, "structure_after_relaxing": {"cell_A": [[8.639, 0.0, 0.0], [0.0, 12.218, 0.0], [0.0, 0.0, 8.313]], "symbols": ["In", "As", "In", "As", "In", "P", "In", "As", "In", "As", "In", "As", "In", "As", "In", "As", "In", "P", "Al", "As", "In", "P", "In", "P", "In", "As", "In", "P", "Al", "As", "In", "As"], "positions_A": [[-0.065, 0.029, 1.026], [-0.12, 1.672, 3.132], [2.219, 3.019, 3.138], [2.161, 4.561, 1.028], [-0.016, 0.052, 5.213], [-0.017, 1.572, 7.267], [2.173, 2.978, 7.254], [2.265, 4.656, 5.206], [-0.027, 6.037, 1.054], [-0.013, 7.653, 3.118], [2.186, 9.132, 3.135], [2.18, 10.75, 1.043], [-0.072, 6.013, 5.175], [-0.021, 7.624, 7.269], [2.192, 9.121, 7.252], [2.174, 10.772, 5.19], [4.388, 0.055, 1.059], [4.439, 1.637, 3.119], [6.405, 3.07, 3.181], [6.468, 4.47, 1.13], [4.345, 0.086, 5.18], [4.331, 1.548, 7.278], [6.458, 3.023, 7.218], [6.364, 4.556, 5.105], [4.339, 6.05, 1.044], [4.341, 7.558, 3.215], [6.461, 9.176, 3.09], [6.463, 10.722, 1.034], [4.39, 6.023, 5.18], [4.353, 7.534, 7.168], [6.457, 9.161, 7.301], [6.472, 10.74, 5.202]]}}, "superlattice_before_relaxing": {"cell_A": [[8.639, 0.0, 0.0], [0.0, 12.218, 0.0], [0.0, 0.0, 34.056]], "symbols": ["Hg", "Se", "Hg", "Se", "Cd", "Se", "Cd", "Se", "Hg", "Se", "Hg", "Se", "Cd", "Se", "Hg", "Se", "Hg", "Se", "Cd", "Se", "Cd", "Se", "Cd", "Se", "Cd", "Se", "Hg", "Se", "Cd", "Se", "Cd", "Se", "Hg", "Se", "Hg", "Se", "Cd", "Se", "Cd", "Se", "Hg", "Se", "Hg", "Se", "Cd", "Se", "Hg", "Se", "Hg", "Se", "Cd", "Se", "Cd", "Se", "Cd", "Se", "Cd", "Se", "Hg", "Se", "Cd", "Se", "Cd", "Se", "In", "As", "In", "As", "In", "P", "In", "As", "In", "As", "In", "As", "In", "As", "In", "As", "In", "P", "Al", "As", "In", "P", "In", "P", "In", "As", "In", "P", "Al", "As", "In", "As", "In", "As", "In", "As", "In", "P", "In", "As", "In", "As", "In", "As", "In", "As", "In", "As", "In", "P", "Al", "As", "In", "P", "In", "P", "In", "As", "In", "P", "Al", "As", "In", "As"], "positions_A": [[8.635, 0.018, 1.084], [8.626, 1.528, 3.281], [2.163, 3.064, 3.279], [2.174, 4.572, 1.079], [8.636, 0.008, 5.448], [8.638, 1.54, 7.607], [2.159, 3.057, 7.626], [2.161, 4.592, 5.469], [8.633, 6.101, 1.082], [0.001, 7.612, 3.278], [2.162, 9.166, 3.274], [2.16, 10.687, 1.088], [8.636, 6.104, 5.45], [8.625, 7.63, 7.611], [2.163, 9.164, 7.617], [2.16, 10.712, 5.445], [4.325, 0.016, 1.083], [4.337, 1.523, 3.282], [6.481, 3.071, 3.271], [6.458, 4.558, 1.086], [4.325, 0.006, 5.448], [4.32, 1.537, 7.606], [6.478, 3.063, 7.619], [6.479, 4.577, 5.446], [4.32, 6.115, 1.086], [4.318, 7.602, 3.271], [6.477, 9.165, 3.28], [6.481, 10.672, 1.082], [4.324, 6.11, 5.454], [4.337, 7.619, 7.626], [6.477, 9.169, 7.621], [6.48, 10.698, 5.464], [8.635, 0.018, 9.799], [8.626, 1.528, 11.997], [2.163, 3.064, 11.994], [2.174, 4.572, 9.794], [8.636, 0.008, 14.163], [8.638, 1.54, 16.322], [2.159, 3.057, 16.341], [2.161, 4.592, 14.184], [8.633, 6.101, 9.797], [0.001, 7.612, 11.993], [2.162, 9.166, 11.989], [2.16, 10.687, 9.804], [8.636, 6.104, 14.166], [8.625, 7.63, 16.326], [2.163, 9.164, 16.332], [2.16, 10.712, 14.16], [4.325, 0.016, 9.798], [4.337, 1.523, 11.997], [6.481, 3.071, 11.986], [6.458, 4.558, 9.801], [4.325, 0.006, 14.164], [4.32, 1.537, 16.322], [6.478, 3.063, 16.334], [6.479, 4.577, 14.161], [4.32, 6.115, 9.801], [4.318, 7.602, 11.986], [6.477, 9.165, 11.995], [6.481, 10.672, 9.797], [4.324, 6.11, 14.169], [4.337, 7.619, 16.342], [6.477, 9.169, 16.336], [6.48, 10.698, 14.179], [8.575, 0.029, 18.457], [8.52, 1.672, 20.562], [2.219, 3.019, 20.568], [2.161, 4.561, 18.458], [8.623, 0.052, 22.644], [8.623, 1.572, 24.697], [2.173, 2.978, 24.684], [2.265, 4.656, 22.636], [8.612, 6.037, 18.485], [8.626, 7.653, 20.548], [2.186, 9.132, 20.566], [2.18, 10.75, 18.473], [8.568, 6.013, 22.605], [8.618, 7.624, 24.7], [2.192, 9.121, 24.683], [2.174, 10.772, 22.62], [4.388, 0.055, 18.489], [4.439, 1.637, 20.55], [6.405, 3.07, 20.611], [6.468, 4.47, 18.561], [4.345, 0.086, 22.61], [4.331, 1.548, 24.708], [6.458, 3.023, 24.649], [6.364, 4.556, 22.535], [4.339, 6.05, 18.474], [4.341, 7.558, 20.646], [6.461, 9.176, 20.52], [6.463, 10.722, 18.464], [4.39, 6.023, 22.61], [4.353, 7.534, 24.598], [6.457, 9.161, 24.732], [6.472, 10.74, 22.632], [8.575, 0.029, 26.769], [8.52, 1.672, 28.875], [2.219, 3.019, 28.881], [2.161, 4.561, 26.771], [8.623, 0.052, 30.956], [8.623, 1.572, 33.01], [2.173, 2.978, 32.997], [2.265, 4.656, 30.949], [8.612, 6.037, 26.797], [8.626, 7.653, 28.861], [2.186, 9.132, 28.879], [2.18, 10.75, 26.786], [8.568, 6.013, 30.918], [8.618, 7.624, 33.013], [2.192, 9.121, 32.996], [2.174, 10.772, 30.933], [4.388, 0.055, 26.802], [4.439, 1.637, 28.862], [6.405, 3.07, 28.924], [6.468, 4.47, 26.874], [4.345, 0.086, 30.923], [4.331, 1.548, 33.021], [6.458, 3.023, 32.961], [6.364, 4.556, 30.848], [4.339, 6.05, 26.787], [4.341, 7.558, 28.959], [6.461, 9.176, 28.833], [6.463, 10.722, 26.777], [4.39, 6.023, 30.923], [4.353, 7.534, 32.911], [6.457, 9.161, 33.044], [6.472, 10.74, 30.945]]}, "superlattice_after_relaxing": {"cell_A": [[8.639, 0.0, 0.0], [0.0, 12.218, 0.0], [0.0, 0.0, 34.056]], "symbols": ["Hg", "Se", "Hg", "Se", "Cd", "Se", "Cd", "Se", "Hg", "Se", "Hg", "Se", "Cd", "Se", "Hg", "Se", "Hg", "Se", "Cd", "Se", "Cd", "Se", "Cd", "Se", "Cd", "Se", "Hg", "Se", "Cd", "Se", "Cd", "Se", "Hg", "Se", "Hg", "Se", "Cd", "Se", "Cd", "Se", "Hg", "Se", "Hg", "Se", "Cd", "Se", "Hg", "Se", "Hg", "Se", "Cd", "Se", "Cd", "Se", "Cd", "Se", "Cd", "Se", "Hg", "Se", "Cd", "Se", "Cd", "Se", "In", "As", "In", "As", "In", "P", "In", "As", "In", "As", "In", "As", "In", "As", "In", "As", "In", "P", "Al", "As", "In", "P", "In", "P", "In", "As", "In", "P", "Al", "As", "In", "As", "In", "As", "In", "As", "In", "P", "In", "As", "In", "As", "In", "As", "In", "As", "In", "As", "In", "P", "Al", "As", "In", "P", "In", "P", "In", "As", "In", "P", "Al", "As", "In", "As"], "positions_A": [[8.636, 0.136, 0.804], [8.622, 1.343, 3.248], [2.159, 2.858, 3.342], [2.151, 4.488, 1.175], [8.634, -0.125, 5.444], [8.636, 1.42, 7.598], [2.162, 2.934, 7.619], [2.167, 4.472, 5.463], [8.654, 6.185, 0.951], [0.005, 7.497, 3.299], [2.152, 9.071, 3.247], [2.163, 10.653, 1.074], [8.635, 5.978, 5.461], [8.627, 7.506, 7.621], [2.167, 9.045, 7.613], [2.165, 10.587, 5.439], [4.325, 0.117, 0.828], [4.346, 1.356, 3.249], [6.491, 2.901, 3.263], [6.494, 4.488, 1.101], [4.331, -0.119, 5.439], [4.324, 1.414, 7.601], [6.478, 2.951, 7.606], [6.477, 4.449, 5.417], [4.318, 6.056, 1.03], [4.318, 7.503, 3.253], [6.49, 9.056, 3.272], [6.479, 10.659, 1.111], [4.329, 5.999, 5.433], [4.338, 7.491, 7.623], [6.477, 9.045, 7.631], [6.48, 10.567, 5.471], [8.636, -0.084, 9.801], [8.628, 1.421, 12.006], [2.168, 2.962, 11.973], [2.175, 4.457, 9.779], [8.644, -0.145, 14.134], [8.622, 1.415, 16.313], [2.154, 2.979, 16.345], [2.16, 4.487, 14.165], [8.626, 5.98, 9.805], [0.001, 7.492, 11.999], [2.166, 9.048, 11.972], [2.162, 10.576, 9.798], [8.637, 6.012, 14.187], [8.629, 7.602, 16.33], [2.155, 9.299, 16.568], [2.158, 10.554, 14.167], [4.328, -0.085, 9.806], [4.338, 1.412, 12.017], [6.48, 2.967, 12.009], [6.457, 4.428, 9.804], [4.314, -0.151, 14.149], [4.335, 1.43, 16.316], [6.484, 3.034, 16.427], [6.48, 4.473, 14.194], [4.326, 5.998, 9.806], [4.319, 7.475, 12.0], [6.475, 9.04, 11.983], [6.482, 10.56, 9.8], [4.323, 6.015, 14.209], [4.327, 7.607, 16.357], [6.479, 9.213, 16.463], [6.48, 10.563, 14.174], [8.544, 0.044, 18.59], [8.52, 1.805, 20.574], [2.221, 3.158, 20.523], [2.165, 4.624, 18.366], [8.623, 0.161, 22.644], [8.621, 1.677, 24.699], [2.17, 3.085, 24.684], [2.264, 4.754, 22.631], [8.618, 6.065, 18.49], [8.622, 7.737, 20.515], [2.185, 9.196, 20.612], [2.175, 10.873, 18.587], [8.568, 6.114, 22.59], [8.618, 7.728, 24.686], [2.189, 9.226, 24.703], [2.171, 10.874, 22.642], [4.417, 0.084, 18.599], [4.438, 1.761, 20.56], [6.403, 3.199, 20.623], [6.465, 4.542, 18.564], [4.343, 0.191, 22.612], [4.329, 1.654, 24.707], [6.457, 3.127, 24.659], [6.362, 4.661, 22.558], [4.333, 6.085, 18.523], [4.343, 7.644, 20.657], [6.457, 9.263, 20.531], [6.463, 10.775, 18.474], [4.388, 6.119, 22.623], [4.35, 7.641, 24.601], [6.457, 9.266, 24.738], [6.473, 10.843, 22.637], [8.572, 0.13, 26.764], [8.515, 1.772, 28.864], [2.215, 3.12, 28.891], [2.161, 4.666, 26.779], [8.624, 0.152, 30.944], [8.634, 1.719, 32.958], [2.177, 3.096, 33.002], [2.265, 4.769, 30.959], [8.613, 6.147, 26.788], [8.624, 7.764, 28.852], [2.184, 9.242, 28.902], [2.176, 10.854, 26.806], [8.566, 6.107, 30.897], [8.632, 7.718, 32.968], [2.222, 9.143, 32.96], [2.179, 10.88, 30.967], [4.386, 0.155, 26.791], [4.438, 1.743, 28.841], [6.403, 3.174, 28.914], [6.467, 4.582, 26.876], [4.344, 0.196, 30.897], [4.32, 1.678, 32.97], [6.454, 3.11, 32.908], [6.357, 4.667, 30.828], [4.337, 6.159, 26.787], [4.339, 7.669, 28.953], [6.458, 9.29, 28.852], [6.461, 10.824, 26.786], [4.387, 6.138, 30.915], [4.34, 7.554, 32.935], [6.428, 9.155, 33.004], [6.468, 10.844, 30.981]]}, "run_times": ["r²SCAN+rVV10 relaxation of a strained layer in VASP, 2 runs (32 atoms): 1,497 to 1,662 s each on 16 vCPUs (Intel Xeon).", "r²SCAN and HSE06 levels of a strained layer in VASP, 2 runs (32 atoms): 1,693 to 3,035 s each on 16 vCPUs (AMD EPYC, Intel Xeon).", "r²SCAN levels of a strained layer, without and with spin–orbit coupling, in VASP, 2 runs (32 atoms): 515 to 701 s each on 16 vCPUs (AMD EPYC, Intel Xeon).", "r²SCAN relaxation of the superlattice in VASP (128 atoms): 3,040 s on 60 vCPUs (AMD EPYC)."]}